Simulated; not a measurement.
{"film": "amorphous InGaZnO₄", "defect": "an oxygen vacancy", "method": "Plane-wave PAW DFT in VASP 6.6.1, with the potentials In_d, Ga_d_GW, Zn, O and H, at 450 eV, in a periodic amorphous cell of about 72 metal atoms, made self-consistent at the one k-point (¼, ¼, ¼). Each run begins with a rough one in PBEsol, which in a charged cell gives a BRMIX warning, as it starts from neutral atoms. Every run is a single point at a structure that r²SCAN relaxed in our DFT code, in a cell that a learned potential had quenched. A defect's structure is a minimum from a search about one site. It needn't be the lowest there, nor its charge the stable one. The cell has one defect for about 100 O, and a uniform background cancels any charge. Its O are matched to the perfect film's by the least movement, which also names any vacant site, and a distance from the defect is from the nearest of that site and its H. The O K edge is the absorption of X-rays by one O's 1s electron, in the dipole approximation, as the mean of three polarisations. The cell is made self-consistent, without spin, with a whole 1s electron or half of one taken from that O and from the cell, in the meta-GGA r²SCAN or LAK. With that density held, the empty levels are found at four special k-points. A line's energy is its level, plus the cost in total energy of the whole hole in the same functional, plus one constant for each method, which puts crystalline ZnO's highest peak at 537.6 eV, the median of seven published spectra, which span 1.1 eV. Lines are Gaussians, 1 eV wide at half height, and there are no vibrations or excitations of a second electron. Everything is for 528 to 548 eV. The edge is where the cross-section first reaches 0.25 Mb, the mean energy is weighted by it, and a peak is a maximum that stands out by 3% of the highest. An initial-state shift is the depth of r²SCAN's 1s level with no hole, less the mean in the perfect cell. For that, the levels of the half of the atoms that lie furthest from the defect are aligned with the perfect cell's. The O is the hydroxyl's, or at a vacancy the one within 4 Å whose level the vacancy changes most, up or down. It's compared with the O at the same site of the perfect film. A film's spectrum would be the mean over all its O. The initial-state shifts aren't corrected for the charged defect's periodic images or background. In, Ga and Zn count as bonded to O within 2.65, 2.35 and 2.5 Å, and to H within 2.45, 2.2 and 2.25, and H to O within 1.3.", "film's_making": "The film is modelled by 8 cubic, periodic and stoichiometric cells of 168 atoms, with no surface and no hydrogen of their own. A learned potential cooled each from a melt, at 10 K/ps from 1,900 to 700 K, at no pressure. r²SCAN relaxed the cells to zero pressure, though a cube keeps a shear stress of about 1 GPa, and aged them: it put a vacancy (neutral, and +2) or a proton at each O, or a hydride beside each metal atom, relaxed, undid that and relaxed again, and kept any form that was over 0.04 eV lower with no O–O or metal–metal bond. A wider search can still find lower ones. A sputtered or ALD film isn't made so, and its structure may differ.", "known_errors": "At three sites in r²SCAN with a whole hole, a 3×3×3 mesh in place of the four k-points changed the cross-section by 1% on average, and moved the edge and peaks by at most 0.1 eV, though a faint peak can come or go. No larger cell was tried, and no second code has repeated a spectrum.", "lab_check": "Six measured peaks of crystalline β-Ga₂O₃, In₂O₃ and Mg(OH)₂ were compared with our nearest ones. On the scale that we had fixed beforehand, from the highest peaks of ZnO and MgO, r²SCAN's with a whole hole were 1.0 eV off on average, or 30% of the peaks' spacing, which misses our bar of 15%. That matched different peaks of MgO, so after seeing the spectra we set the scale here on ZnO alone. On it the miss is 0.5 eV (15%) with a whole hole in either functional, which is no fresh test. Half a hole does as well on the oxides, but gives no separate first peak in the hydroxide. The heights weren't checked, and we found no measured spectrum of a film like these or of a defect.", "series": "O K edges: oxygen vacancies in amorphous InGaZnO₄", "cell": {"name": "cell 7, site 114", "atoms_with_no_defect": "In24 Ga24 Zn24 O96", "side_Å": 12.85, "film's_density_g/cm³": 5.84}, "charge": "+2", "metals_about_the_vacant_site_in_the_perfect_film": "GaZn3", "atoms_within_4_Å_of_the_defect_or_described_below,_by_their_numbers_in_this_cell,_xyz_in_Å": "the vacant site: 0.00 0.00 0.00; O 155: -0.79 -1.46 -0.33; Zn 69: -1.96 -0.15 0.60; O 93: 1.78 -0.34 1.00; Zn 68: 0.97 1.54 0.97; Ga 46: 0.62 -1.76 0.90; Zn 60: 0.89 0.47 -2.09; O 156: 1.05 1.92 -0.88; O 117: -1.18 1.61 1.52; Ga 34: -0.68 -2.23 -2.04; O 91: 0.82 -1.34 -2.72; O 89: -3.01 0.60 -0.84; O 118: -0.05 -2.06 2.55; Ga 39: 3.51 -0.31 0.15; Zn 71: 1.98 -2.48 -1.53; Zn 64: -2.12 1.82 -2.18; O 100: 1.37 -3.27 0.16; O 124: -0.87 0.92 -3.37; O 135: -2.76 -1.67 1.77; O 78: 3.28 -0.94 -1.57; O 82: 1.98 2.84 1.95; O 134: -1.65 3.42 -1.15", "about_this_form": ["The perfect film here is a lower form of the cell, to which the search for this defect led."], "O": "atom 117", "is": "the most changed O within 4 Å", "neighbours_(and_how_many_O_each_metal_has)": "Ga at 1.90 Å (4 O), Zn at 2.14 Å (4 O), In at 2.18 Å (4 O), Zn at 2.22 Å (4 O)", "from_the_defect_Å": 2.51, "in_the_perfect_film": "Ga at 1.83 Å (4 O), Zn at 2.00 Å (4 O), In at 2.05 Å (4 O)", "moved_from_there_Å": 0.48, "initial-state_shift_in_r²SCAN_eV": 1.18, "of_which_the_change_from_the_perfect_film_eV": 0.91, "absorption_in_the_perfect_film": {"cross-section_in_Mb_at_every_0.5_eV_from_528_eV": {"r²SCAN, whole hole": "0.00 0.00 0.00 0.00 0.00 0.02 0.08 0.19 0.32 0.43 0.58 0.69 0.86 0.95 0.85 0.87 0.98 1.02 0.95 0.83 0.71 0.57 0.51 0.50 0.49 0.50 0.45 0.40 0.40 0.38 0.33 0.30 0.30 0.37 0.40 0.38 0.37 0.35 0.33 0.35 0.35", "r²SCAN, half a hole": "0.00 0.00 0.00 0.00 0.01 0.03 0.09 0.20 0.34 0.48 0.56 0.66 0.83 0.80 0.76 0.90 1.09 1.14 1.06 1.06 1.00 0.85 0.75 0.69 0.68 0.62 0.56 0.55 0.53 0.46 0.38 0.36 0.40 0.44 0.44 0.45 0.42 0.38 0.37 0.37 0.38", "LAK, whole hole": "0.00 0.00 0.00 0.00 0.00 0.03 0.11 0.21 0.32 0.46 0.62 0.72 0.89 0.93 0.80 0.84 0.95 0.98 0.89 0.76 0.65 0.53 0.48 0.48 0.49 0.50 0.45 0.40 0.39 0.37 0.32 0.29 0.31 0.36 0.39 0.38 0.37 0.34 0.32 0.33 0.33"}, "peaks_in_eV_(and_Mb)": {"r²SCAN, whole hole": "534.4 (0.95), 536.4 (1.02), 544.9 (0.40)", "r²SCAN, half a hole": "534.1 (0.84), 536.4 (1.14), 545.4 (0.45)", "LAK, whole hole": "534.3 (0.95), 536.4 (0.99), 544.9 (0.39)"}, "edge_eV": {"r²SCAN, whole hole": 531.73, "r²SCAN, half a hole": 531.68, "LAK, whole hole": 531.68}, "mean_energy_eV": {"r²SCAN, whole hole": 538.47, "r²SCAN, half a hole": 538.73, "LAK, whole hole": 538.41}}, "absorption_with_the_defect": {"cross-section_in_Mb_at_every_0.5_eV_from_528_eV": {"r²SCAN, whole hole": "0.00 0.00 0.00 0.00 0.00 0.01 0.04 0.13 0.31 0.59 0.84 1.04 1.13 1.24 1.16 0.92 0.83 0.89 0.81 0.63 0.57 0.56 0.50 0.41 0.33 0.32 0.34 0.34 0.33 0.38 0.44 0.44 0.38 0.34 0.36 0.36 0.31 0.29 0.30 0.32 0.34", "r²SCAN, half a hole": "0.00 0.00 0.00 0.00 0.00 0.01 0.06 0.17 0.37 0.56 0.80 1.00 1.16 1.24 1.15 1.07 1.17 1.23 1.02 0.84 0.84 0.82 0.69 0.52 0.44 0.43 0.42 0.41 0.43 0.50 0.52 0.48 0.43 0.44 0.43 0.38 0.35 0.34 0.35 0.36 0.36", "LAK, whole hole": "0.00 0.00 0.00 0.00 0.00 0.01 0.06 0.15 0.34 0.64 0.89 1.05 1.11 1.22 1.11 0.86 0.80 0.85 0.76 0.59 0.54 0.53 0.48 0.39 0.32 0.32 0.34 0.33 0.33 0.36 0.43 0.42 0.37 0.33 0.35 0.35 0.31 0.29 0.30 0.32 0.34"}, "peaks_in_eV_(and_Mb)": {"r²SCAN, whole hole": "534.6 (1.25), 536.5 (0.89), 543.2 (0.45)", "r²SCAN, half a hole": "534.4 (1.24), 536.4 (1.24), 542.9 (0.52)", "LAK, whole hole": "534.6 (1.22), 536.5 (0.85), 543.2 (0.44)"}, "edge_eV": {"r²SCAN, whole hole": 531.88, "r²SCAN, half a hole": 531.71, "LAK, whole hole": 531.82}, "mean_energy_eV": {"r²SCAN, whole hole": 538.06, "r²SCAN, half a hole": 538.24, "LAK, whole hole": 538.0}}, "change_from_the_perfect_film_eV": {"edge": {"r²SCAN, whole hole": 0.15, "r²SCAN, half a hole": 0.03, "LAK, whole hole": 0.13}, "mean energy": {"r²SCAN, whole hole": -0.41, "r²SCAN, half a hole": -0.49, "LAK, whole hole": -0.42}}, "run_times": ["r²SCAN ground state, with core levels and field gradients, in VASP, 2 runs (167 to 168 atoms): 713 to 1,011 s each on 16 vCPUs (AMD EPYC).", "r²SCAN single point with a core hole, and its absorption at that density, in VASP, 2 runs (167 to 168 atoms): 1,339 to 2,021 s each on 16 vCPUs (Intel Xeon).", "r²SCAN single point with half a core hole, and its absorption at that density, in VASP, 2 runs (167 to 168 atoms): 2,179 to 2,884 s each on 16 vCPUs (AMD EPYC, Intel Xeon).", "LAK single point with a core hole, and its absorption at that density, in VASP, 2 runs (167 to 168 atoms): 1,890 to 2,375 s each on 16 vCPUs (AMD EPYC, Intel Xeon).", "LAK ground state, with core levels and field gradients, in VASP, 2 runs (167 to 168 atoms): 526 to 999 s each on 16 vCPUs (AMD EPYC)."]}